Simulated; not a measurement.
{"material": "amorphous SiO₂/largely crystalline HfO₂ with an oxide layer of 50% Ca and 50% Na", "family": "dipole layers between amorphous silica and largely crystalline hafnia", "design": {"dopant": "Na", "codopant": "Ca", "share": 50}, "added_cations_1e14_per_cm2": {"Ca": 3.63, "Na": 3.63}, "method": "Learned potentials made this structure. NEP89 quenched the two films, and PET-MAD relaxed them, and then, with every mass set to 25 u, melted the middle of the stack at 5000 K, held it at 3200 K for 4.5 ps, cooled it to 1400 K in 9 ps and then to 100 K, and relaxed it. r²SCAN at 500 eV (PAW, Γ point, dipole correction) then relaxed it for up to 12 steps, towards 0.12 eV/Å. Atoms tagged 0 stayed where the potentials put them, and those tagged 2 moved as one body. The undoped stacks' and crystalline oxides' values were calculated beforehand in the DFT code, with the same PAW files. A threshold shift is the vacuum step of a blank, which is the same stack with a layer of HfO₂, less this stack's.", "check_against_measurements": "This method missed its check: for six elements, differences between mean shifts were 0.32 V off, where 0.25 was allowed and predicting no change gives 0.44. That supports a large change's direction, and not its size. The other quantities are unchecked. No measured shift was compared for Ca. No measured shift was compared for Na.", "limits": "There is no silicon channel, gate metal or fixed charge, and the layer was put at the interface by hand. The potentials have no explicit long-range electrostatics. PET-MAD's energies favour large dipoles more than r²SCAN's do, so it probably exaggerates differences between layers. The slab's free faces can set its gap. The melt's height is fixed by an assumed volume for each oxide, which the added thickness mostly repeats.", "note": "This is one small glass. Its step scatters from glass to glass by 0.6 to 1.2 V, depending on the layer, so only the mean of many is a prediction. A state's shares are as the DFT code divides it among the atoms, and another division would give other shares.", "zero_of_the_shifts": "The blank only adds HfO₂ to HfO₂, which should shift nothing, yet its vacuum step lies 0.26 ± 0.05 V from that of the stack with no layer, for an unknown cause. So the zero of these shifts is unsure by about that much, and those from the blank were mostly more negative than the measured ones.", "threshold_shift_of_all_cells_V": {"mean": -1.185, "standard_error": 0.087, "cells": 128, "mean_from_the_stack_with_no_layer": -0.92}, "r2SCAN": {"vacuum_step_hafnia_less_silica_eV": -1.445, "slab_gap_eV": 3.656, "highest_filled_state_shares": {"O": 0.93, "Si": 0.04, "Hf": 0.01, "Na": 0.01, "Ca": 0.01}, "lowest_empty_state_shares": {"O": 0.39, "Si": 0.0, "Hf": 0.61, "Na": 0.0, "Ca": 0.0}, "threshold_shift_V": -0.172, "largest_force_left_eV_per_angstrom": 0.105, "dopants": {"Ca": {"effective_coordination_number": 4.09, "oxygen_bond_angstrom": 2.329, "share_of_its_oxygens_on_Si": 0.87, "share_of_its_oxygens_on_Hf": 0.2}, "Na": {"effective_coordination_number": 3.4, "oxygen_bond_angstrom": 2.352, "share_of_its_oxygens_on_Si": 0.83, "share_of_its_oxygens_on_Hf": 0.42}}, "Si_O_Si_bridges": 39, "oxygens_on_one_Si": 17, "O_O_bonds": 0}, "structure_from_the_learned_potentials": {"cell_angstrom": [10.5, 10.5, 28.0], "elements": "O O O O Si O Si O O O O O Si O O Si Si Si O Si Si O O O Si O Si O O Si O O O Si O O O O O Si Si O O Si O O O O O Si Si O O O O O O Si Si O Si O O O Si Si O O Si O O Si O O Hf Hf O O O O O O O O O Hf Hf O Hf O Hf Hf Hf Hf O O Hf O Hf O O O O O O O O Hf Hf O Hf Hf Hf O O O Hf O O O O O O Hf O Hf O O O O O O Hf Hf O O O Hf O O O O Hf Hf O Na Ca O Ca O O Na O O Na Ca Ca Na", "tags": "10110000110111101011100100001110110111110001000101110100000011100101001011211212112221121211122221221211121222221122222121121111121221211112221211111111111111", "positions_angstrom": [[0.257, 0.978, 11.742], [8.443, 6.073, 7.6], [4.65, 6.82, 12.314], [4.847, 9.351, 11.266], [9.724, 2.888, 8.081], [2.887, 0.908, 7.786], [4.263, 3.494, 6.754], [10.034, 6.24, 5.59], [0.623, 9.783, 9.787], [2.214, 9.176, 18.437], [4.219, 4.968, 6.087], [9.781, 6.365, 9.945], [3.341, 1.811, 9.059], [3.087, 7.595, 10.355], [8.198, 2.442, 12.987], [7.697, 0.242, 5.611], [0.215, 3.334, 15.455], [8.454, 5.959, 5.967], [6.396, 0.969, 11.683], [0.362, 5.12, 10.092], [3.892, 8.13, 11.665], [3.634, 6.554, 7.948], [2.22, 6.694, 5.784], [6.183, 1.445, 14.344], [1.938, 1.7, 6.699], [7.77, 4.581, 5.376], [6.352, 8.117, 5.87], [4.83, 7.526, 5.726], [7.501, 4.803, 9.736], [5.62, 0.106, 10.58], [2.94, 4.687, 12.553], [3.028, 2.708, 5.998], [8.895, 8.756, 8.752], [8.67, 5.538, 9.059], [8.655, 2.882, 6.894], [9.744, 1.784, 9.339], [2.933, 8.577, 12.914], [4.291, 5.276, 10.293], [1.96, 1.826, 9.971], [7.246, 1.194, 13.088], [7.491, 9.409, 8.254], [9.236, 10.458, 5.167], [0.541, 7.594, 7.685], [0.482, 0.953, 10.185], [6.641, 9.567, 5.138], [3.904, 3.24, 8.346], [10.012, 4.357, 8.716], [6.647, 9.957, 9.512], [6.643, 8.289, 7.453], [3.245, 6.209, 9.486], [4.358, 5.166, 11.948], [3.448, 0.488, 14.122], [7.672, 0.173, 7.245], [10.494, 7.084, 14.055], [0.144, 10.117, 7.452], [0.609, 8.67, 5.284], [5.844, 3.1, 6.582], [0.024, 8.908, 8.533], [0.727, 7.261, 6.084], [7.322, 1.73, 5.059], [9.437, 5.912, 14.259], [0.07, 4.254, 11.342], [1.797, 5.47, 9.506], [1.306, 0.767, 5.527], [0.179, 10.134, 5.822], [3.605, 9.436, 14.215], [0.671, 2.4, 7.5], [5.615, 4.45, 12.618], [3.73, 6.478, 6.351], [7.495, 7.1, 5.325], [4.543, 1.106, 9.868], [7.357, 3.101, 5.965], [7.823, 8.656, 15.903], [2.036, 1.64, 18.171], [7.492, 7.136, 22.513], [1.388, 3.463, 18.757], [10.466, 7.243, 17.246], [8.639, 1.887, 22.941], [5.34, 7.196, 17.128], [8.966, 3.638, 21.128], [7.457, 9.13, 18.775], [7.464, 1.728, 19.131], [3.389, 5.383, 22.939], [0.992, 3.634, 20.935], [0.953, 8.886, 22.894], [0.918, 0.164, 18.826], [8.846, 1.779, 17.642], [8.641, 8.885, 22.941], [6.292, 3.437, 18.803], [6.24, 3.639, 20.928], [3.788, 8.6, 17.278], [6.576, 10.12, 15.266], [1.187, 7.289, 18.814], [7.492, 3.636, 22.515], [3.395, 8.89, 22.938], [6.199, 8.888, 22.882], [4.831, 8.889, 21.408], [10.243, 1.94, 19.258], [10.083, 8.887, 21.419], [3.394, 1.887, 22.937], [1.487, 2.573, 14.922], [3.711, 3.636, 21.12], [10.31, 8.821, 19.34], [8.211, 3.825, 18.036], [4.014, 5.634, 15.252], [3.715, 7.137, 21.128], [9.368, 2.498, 15.821], [4.831, 1.888, 21.408], [7.495, 0.135, 22.514], [0.95, 1.888, 22.896], [10.082, 1.888, 21.42], [2.244, 3.635, 22.518], [6.113, 0.221, 18.659], [7.313, 0.693, 16.917], [8.964, 7.14, 21.123], [6.194, 5.387, 22.885], [2.244, 7.136, 22.519], [6.241, 7.135, 20.926], [0.994, 7.139, 20.934], [5.448, 5.408, 19.195], [3.714, 0.139, 21.121], [3.033, 4.204, 18.245], [8.14, 6.766, 18.305], [2.249, 0.136, 22.52], [5.182, 8.886, 14.378], [6.338, 7.326, 18.874], [8.14, 5.885, 13.304], [4.993, 10.211, 16.943], [4.984, 1.887, 19.257], [0.947, 5.391, 22.886], [4.945, 8.881, 19.254], [8.637, 5.389, 22.938], [4.828, 5.386, 21.41], [4.271, 5.326, 17.141], [6.198, 1.889, 22.881], [2.865, 6.795, 17.872], [0.202, 5.391, 19.217], [9.349, 5.393, 17.529], [9.969, 0.009, 17.404], [8.967, 0.136, 21.128], [0.993, 0.136, 20.939], [6.242, 0.136, 20.928], [8.952, 8.669, 17.482], [10.078, 5.39, 21.414], [10.437, 4.506, 14.31], [4.379, 2.686, 13.739], [1.194, 2.857, 12.631], [0.462, 4.057, 16.972], [7.83, 4.233, 11.846], [7.842, 10.266, 13.625], [8.686, 5.667, 15.72], [3.025, 1.405, 16.13], [5.615, 3.82, 16.981], [2.869, 8.706, 15.509], [7.344, 3.354, 15.084], [2.158, 6.372, 14.105], [6.04, 6.579, 14.223], [9.995, 9.542, 13.031]]}, "structure_after_r2SCAN": {"cell_angstrom": [10.5, 10.5, 28.0], "elements": "O O O O Si O Si O O O O O Si O O Si Si Si O Si Si O O O Si O Si O O Si O O O Si O O O O O Si Si O O Si O O O O O Si Si O O O O O O Si Si O Si O O O Si Si O O Si O O Si O O Hf Hf O O O O O O O O O Hf Hf O Hf O Hf Hf Hf Hf O O Hf O Hf O O O O O O O O Hf Hf O Hf Hf Hf O O O Hf O O O O O O Hf O Hf O O O O O O Hf Hf O O O Hf O O O O Hf Hf O Na Ca O Ca O O Na O O Na Ca Ca Na", "tags": "10110000110111101011100100001110110111110001000101110100000011100101001011211212112221121211122221221211121222221122222121121111121221211112221211111111111111", "positions_angstrom": [[0.246, 0.949, 11.73], [8.443, 6.073, 7.6], [4.75, 6.875, 12.296], [4.889, 9.39, 11.272], [9.724, 2.888, 8.081], [2.887, 0.908, 7.786], [4.263, 3.494, 6.754], [10.034, 6.24, 5.59], [0.638, 9.775, 9.778], [2.218, 9.544, 18.402], [4.219, 4.968, 6.087], [9.754, 6.354, 9.955], [3.335, 1.815, 9.056], [3.116, 7.638, 10.364], [8.325, 2.535, 12.829], [7.697, 0.242, 5.611], [0.043, 3.603, 15.403], [8.454, 5.959, 5.967], [6.411, 1.041, 11.658], [0.37, 5.136, 10.09], [3.941, 8.163, 11.665], [3.634, 6.554, 7.948], [2.22, 6.694, 5.784], [6.259, 1.634, 14.227], [1.938, 1.7, 6.699], [7.77, 4.581, 5.376], [6.352, 8.117, 5.87], [4.83, 7.526, 5.726], [7.499, 4.769, 9.713], [5.647, 0.139, 10.571], [2.928, 4.845, 12.519], [3.028, 2.708, 5.998], [8.894, 8.761, 8.753], [8.666, 5.517, 9.048], [8.655, 2.882, 6.894], [9.745, 1.775, 9.33], [2.984, 8.621, 12.915], [4.304, 5.324, 10.28], [1.957, 1.819, 9.967], [7.362, 1.311, 13.012], [7.491, 9.409, 8.254], [9.236, 10.458, 5.167], [0.541, 7.594, 7.685], [0.476, 0.941, 10.174], [6.641, 9.567, 5.138], [3.904, 3.24, 8.346], [10.012, 4.357, 8.716], [6.662, 9.976, 9.512], [6.643, 8.289, 7.453], [3.248, 6.246, 9.49], [4.38, 5.23, 11.939], [3.366, 0.688, 13.784], [7.672, 0.173, 7.245], [10.419, 7.348, 13.881], [0.144, 10.117, 7.452], [0.609, 8.67, 5.284], [5.844, 3.1, 6.582], [0.024, 8.908, 8.533], [0.727, 7.261, 6.084], [7.322, 1.73, 5.059], [9.371, 6.198, 14.214], [0.11, 4.273, 11.347], [1.788, 5.53, 9.496], [1.306, 0.767, 5.527], [0.179, 10.134, 5.822], [3.581, 9.667, 14.115], [0.671, 2.4, 7.5], [5.597, 4.384, 12.506], [3.73, 6.478, 6.351], [7.495, 7.1, 5.325], [4.541, 1.127, 9.882], [7.357, 3.101, 5.965], [7.813, 8.92, 15.901], [2.031, 1.995, 18.088], [7.524, 7.506, 22.473], [1.373, 3.799, 18.696], [10.47, 7.612, 17.217], [8.671, 2.256, 22.901], [5.348, 7.557, 17.069], [8.998, 4.007, 21.088], [7.451, 9.49, 18.747], [7.463, 2.086, 19.08], [3.421, 5.752, 22.898], [1.024, 4.003, 20.895], [0.985, 9.255, 22.854], [0.923, 0.534, 18.776], [8.828, 2.155, 17.61], [8.673, 9.254, 22.901], [6.287, 3.823, 18.767], [6.272, 4.008, 20.888], [3.778, 8.974, 17.237], [6.597, 10.4, 15.268], [1.194, 7.658, 18.773], [7.524, 4.006, 22.474], [3.427, 9.259, 22.897], [6.231, 9.257, 22.842], [4.863, 9.258, 21.368], [10.251, 2.297, 19.226], [10.115, 9.256, 21.379], [3.426, 2.256, 22.897], [1.223, 2.7, 14.892], [3.743, 4.006, 21.08], [10.318, 9.191, 19.3], [8.201, 4.208, 18.073], [3.945, 6.05, 15.213], [3.747, 7.507, 21.088], [9.121, 2.904, 15.752], [4.863, 2.258, 21.368], [7.527, 0.505, 22.474], [0.982, 2.258, 22.856], [10.114, 2.257, 21.38], [2.276, 4.005, 22.478], [6.115, 0.584, 18.613], [7.328, 1.012, 16.878], [8.996, 7.509, 21.083], [6.226, 5.757, 22.845], [2.276, 7.506, 22.479], [6.273, 7.505, 20.886], [1.026, 7.509, 20.894], [5.42, 5.778, 19.172], [3.746, 0.509, 21.081], [2.986, 4.578, 18.15], [8.139, 7.134, 18.288], [2.281, 0.506, 22.48], [5.166, 9.192, 14.355], [6.331, 7.688, 18.828], [8.031, 6.064, 13.33], [5.016, 10.555, 16.881], [4.998, 2.257, 19.214], [0.979, 5.76, 22.846], [4.946, 9.248, 19.203], [8.669, 5.759, 22.898], [4.86, 5.756, 21.37], [4.248, 5.699, 17.088], [6.23, 2.259, 22.841], [2.878, 7.177, 17.846], [0.223, 5.753, 19.159], [9.341, 5.755, 17.516], [9.96, 0.385, 17.37], [8.999, 0.506, 21.088], [1.025, 0.505, 20.899], [6.274, 0.505, 20.888], [8.956, 9.04, 17.471], [10.11, 5.759, 21.374], [10.399, 4.824, 14.296], [4.6, 2.324, 12.894], [1.136, 2.792, 12.634], [0.36, 4.289, 16.93], [7.812, 4.394, 11.856], [7.905, 10.4, 13.613], [8.705, 6.069, 15.717], [2.941, 1.683, 15.867], [5.643, 4.239, 16.936], [2.838, 9.177, 15.496], [7.05, 3.62, 15.0], [2.039, 6.415, 13.966], [6.034, 6.968, 14.338], [9.996, 9.553, 13.007]]}, "run_times": ["melt and quench of 2 cells with the learned potential PET-MAD, 64 runs (158 atoms): 2,185 to 5,118 s each on 4 vCPUs (AMD EPYC, Intel Xeon).", "r²SCAN relaxation, 128 runs (158 atoms): 114 to 1,376 s each on 16 vCPUs (AMD EPYC, Intel Xeon).", "HSE06 single point, 4 runs (158 atoms): 381 to 628 s each on 16 vCPUs (AMD EPYC)."]}